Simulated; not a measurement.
{"formula": "Cu2InGaTe4", "space_group": "I-4", "property": "Pockels effect", "method": {"name": "r²SCAN perturbation theory for χ⁽²⁾, the Raman tensors and the Born charges, and r²SCAN+rVV10 finite displacements for the vibrations at Γ, in a clamped cell at 0 K and at low optical frequency", "program": "The DFT code, with our own scripts for combining those by Veithen, Gonze and Ghosez's formula", "known_error": "The error of these figures isn't known, since our tests against measurement counted no such run."}, "notes": ["Copper's filled 3d levels lie too high in r²SCAN, which often makes the gap far too narrow, so the electrons' response may be several times too large.", "The values leave out spin–orbit coupling.", "The remaining notes are on the crystal's structure and ground state.", "r²SCAN+rVV10 puts Cu's and Ag's filled d levels too high, so such a compound's gap is typically 0.6 to 1.1 eV too narrow, and can close.", "With spin–orbit coupling a gap in r²SCAN+rVV10 is usually too narrow, so it needn't be nearer the real one than the gap without."], "caution": "Some of these results are doubtful; see the notes after them.", "structure": {"cell": {"a": 6.096, "c": 12.202}, "sites": [["Cu", "2a", 0, 0, 0], ["Cu", "2c", 0, 0.5, 0.25], ["In", "2b", 0, 0, 0.5], ["Ga", "2d", 0, 0.5, 0.75], ["Te", "8g", 0.2273, 0.2377, 0.1299]], "relaxed_in": "r²SCAN+rVV10", "starting_structure": "a calculated one from the Materials Project"}, "values": {"largest_r_pm_per_V": null, "largest_n3r_pm_per_V": null, "largest_n3r_over_the_permittivity_along_the_field_pm_per_V": null}, "ground_state": {"method": "r²SCAN+rVV10", "program": "dft", "energy_above_hull_meV_per_atom": 4, "magnetic_order": "none"}, "notes_on_the_results": {"notes": ["This run failed a check, so its figures are only in these notes, as calculated, and aren't given as values. In r²SCAN+rVV10 the least direct gap is only 0.64 eV, under our limit of 0.7 eV, below which a response of third order depends strongly on the gap, and may not be converged.", "The electrons' response keeps r²SCAN's own gap, which is about 0.7 eV on its k-mesh, though a mesh can miss the band edges. The cell is clamped, as above its acoustic resonances, so the part that a piezoelectric strain adds is left out.", "r in pm/V, with its electrons' and its ions' parts in brackets, and x, y and z along a, b and c: r₄₁ = −6.38 (−6.12, −0.26), r₆₃ = −6.22 (−5.98, −0.24), r₅₁ = +0.98 (+1.10, −0.11), r₁₃ = +0.97 (+1.07, −0.10), and symmetry gives the rest.", "The largest coefficient for any polarisation of the light and direction of the field is 7.39 pm/V, for light polarised at θ = 54° from z and φ = −41° from x, and a field at θ = 56° from z and φ = −41° from x. The clamped permittivity along that field is 13.6.", "Of that coefficient, taken as positive, the electrons give +7.12 pm/V and the ions +0.27. The ions' largest parts come from the vibrations at 169 cm⁻¹ (+0.23 pm/V, with its kinetic energy 52% on Cu and 45% on Te), 67 cm⁻¹ (+0.18 pm/V, with 43% on Te, 29% on In and 25% on Cu) and 184 cm⁻¹ (−0.17 pm/V, with 56% on Te, 25% on Cu and 14% on In).", "The electrons' refractive index n at low frequency is 3.411 for light polarised across c and 3.374 along it. A field E changes the refractive index n by −n³rE/2.", "The product n³r reaches 290 pm/V, for about the same light and field as r.", "The ratio of n³r to the clamped permittivity along the field reaches 21.4 pm/V, for about the same light and field as r."]}, "run_times": {"this_property": ["r²SCAN DFPT Raman tensors and χ⁽²⁾ with their ground state (8 atoms, 4×4×4 k-mesh, 7×7×7 k-mesh for the density and further k-points of its own for the field's response): 31 min on 16 vCPUs (AMD EPYC).", "r²SCAN+rVV10 finite-difference Γ-point phonons with their ground state (8 atoms, 200 k-points): 2.4 min on 16 vCPUs (AMD EPYC).", "r²SCAN DFPT permittivity and Born charges with their ground state (8 atoms, 200 k-points, further k-points of its own for the field's response): 10 s on one H100 GPU.", "Together these used 8.9 vCPU-hours and 10 s of an H100."]}}